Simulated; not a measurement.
{"capacitor": "A film of tetragonal (P4mm) BaTiO₃ (001), 17 cation planes thick, ending in TiO₂, at the polar bulk's lattice, between Ag(001) electrodes", "model": "It's a periodic stack at 0 K, which starts as one domain with abrupt, coherent interfaces, though the search may move their outermost anions. One slab of the electrode joins the film's top to the next image's bottom, which shorts the capacitor. The cell's area is 15.7 Å², each plane has 1 of the film's cations, and the electrodes are strained onto it. All but three planes at each face of the film move sideways as one, so in its middle the octahedra can't tilt, nor the film polarise in its plane. Each electrode is centred on the fourfold axis of a simple perovskite's cell, and the stack is held to whatever symmetry it has.", "method": "Plane-wave PAW DFT in VASP 6.6.1 at 520 eV, with 6 irreducible k-points, Gaussian smearing of 0.15 eV and no spin. For each face the learned potential PET-MAD proposed structures, from the registries that keep a simple perovskite's fourfold axis, at one orientation of the electrode. The whole stack's atoms and its third cell vector were then relaxed in r²SCAN+rVV10, with PET-MAD proposing the steps. Every other method is a single point on that structure. A barrier is the distance from the Fermi level to the film's band edge, extrapolated to its outermost cations along the straight line of the electrostatic potential at its middle's atoms, whose slope is the field. In a polar (001) fluorite that line is fitted with a tail from each face, which falls to 31% a plane, so its field is the one that the middle would have without the faces' distortions. r²SCAN+rVV10's edges are those of a crystal that repeats the film's middle, on a Γ-centred mesh and without spin–orbit coupling. Each other method's edges are those, moved by its difference from r²SCAN+rVV10 in the bulk. r²SCAN+rVV10, PBEsol, LDA and RPBE, whose gaps are too small, are each self-consistent in the whole stack, as is TASK, whose gap is wider. The values with HSE06's edges keep r²SCAN+rVV10's potential and Fermi level in the stack. Here HSE06 is also self-consistent in the whole stack, electrode included, on a coarser mesh of 3 irreducible k-points, of 4×4, with its exact exchange on 2×2. Its difference from r²SCAN+rVV10 on that mesh is added to r²SCAN+rVV10's values on the usual one. A hybrid isn't reliable in metals, so neither HSE06 value is a reference for the other. As a second code, Quantum ESPRESSO 7.5 repeats PBEsol on the same structure and k-points, with PseudoDojo's norm-conserving pseudopotentials at 84 Ry.", "known_errors": "These ideal interfaces miss our marks against measured ones, which are rough, oxidised and full of defects. Our 52 barriers with HSE06's edges are a mean of 0.6 eV (28%) off, counting three that we couldn't calculate as wholly wrong, and their changes between electrodes 0.47 eV (94%), with 71% of signs right. In GaN the Fermi level always came out too near the valence band, by up to 1.2 eV. In our own tests, HSE06 in the whole stack differed from its edges alone by a mean of 0.15 eV, and by up to 0.7 (25%). An electrode twice as thick moved two stacks' barriers by up to 0.07 eV (3%), and Quantum ESPRESSO matched VASP's PBEsol barriers to a mean of 0.01 eV (under 1%). Faces of nearly the same energy can have very different barriers, and the search can miss a lower one. Between HfO₂, Hf₀.₅Zr₀.₅O₂ and ZrO₂ on one electrode, beyond the usual shift between those films, 30% of the barriers differed by over 0.25 eV (14% of their mean), and the worst by 2.5 eV, which can reverse the change on switching. So such a difference may come from the face that was found, and not from the film or electrode.", "numerical_checks": "The relaxation took 17 DFT points, and left a largest force of 0.047 eV/Å. A single point with spin ended with moments of up to 0.13 µB, on Ti, and an energy 0.008 eV a cell lower. A finer k-mesh moves PBEsol's barriers by up to 0.068 eV (3.7% of its gap), and the voltage across the film from -0.063 to -0.117 V (by 84%). Spin moves r²SCAN+rVV10's barriers by up to 0.039 eV (1.7% of its gap), and the voltage across the film from -0.054 to 0.010 V (by 118%).", "doubts": ["Some of these results are doubtful; see the notes after them."], "the_film's_bulk": {"lattice": "stress-free", "atoms_in_its_cell": 5, "that_cell's_r²SCAN+rVV10_edges_A": [3.965, 3.965, 4.061], "angles_deg": [90.0, 90.0, 90.0], "gaps_eV": {"r²SCAN+rVV10": 2.23, "PBEsol": 1.83, "LDA": 1.78, "RPBE": 1.91, "TASK": 2.62, "HSE06": 3.33}, "the_polar_phase's_r²SCAN+rVV10_polarisation_across_the_film_uC_per_cm2": 34.4, "its_PBEsol_optical_permittivity": 5.65}, "the_electrodes": {"crystal": "fcc Ag", "face": "Ag(001)", "r²SCAN+rVV10_bulk_a_b_c_A": [4.084, 4.084, 4.084], "principal_strains_to_fit_the_film_percent": [-2.9, -2.9], "atomic_planes": 5, "atoms_in_its_first_plane": {"Ag": 2}}, "barriers_on_the_coarser_mesh_eV": {"r²SCAN+rVV10": {"for_electrons": [-0.34, -0.33]}, "HSE06": {"for_electrons": [-0.42, -0.17]}}, "notes_on_the_results": {"doubts": ["In this stack, a finer k-mesh moves PBEsol's barriers by up to 0.068 eV (3.7% of its gap), and the voltage across the film from -0.063 to -0.117 V (by 84%).", "In this stack, spin moves r²SCAN+rVV10's barriers by up to 0.039 eV (1.7% of its gap), and the voltage across the film from -0.054 to 0.010 V (by 118%).", "In this stack, in r²SCAN+rVV10 a band edge at a face is past the Fermi level, so carriers have spilled into the film and fill its middle. ", "The whole stack's exact exchange is on a halved mesh. "]}, "run_times": ["search for an interface's structure with the learned potential PET-MAD, 2 runs (28 atoms): 21 s each on 8 vCPUs (AMD EPYC).", "first relaxation of a capacitor with the learned potential PET-MAD (53 atoms): 11 s on 8 vCPUs (AMD EPYC).", "PBEsol single points of a capacitor, and of a crystal that repeats its film's middle, in Quantum ESPRESSO (53 atoms): 634 s on 32 vCPUs (AMD EPYC)."]}